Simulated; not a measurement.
{"conductor": "TaN (WC type)", "boundary": "(32-54) twin boundary", "disorientation_deg": 89, "series": ["The resistance of grain boundaries in TaN (WC type): twins by 180° about the boundary's normal", "The resistance of the (32-54) twin boundary in WC type conductors"], "method": "Landauer transmission at zero bias between two semi-infinite perfect crystals, from plane-wave PAW DFT in our DFT code, in r²SCAN, PBEsol and LDA, all on one structure. The junction's potential comes from a slab of 300 atoms, with about 25 Å or more of each crystal, k-points that span 38 Å or more, Fermi–Dirac occupations at 300 K and no search for lower electronic states. Each crystal's potential comes from a bulk run of its own. The plane waves fade out smoothly around 510 eV in r²SCAN, 480 eV in PBEsol and 510 eV in LDA. The conductance per area, G, is averaged over the electrons' energies at 300 K, with the atoms at rest, and is summed over 880 inequivalent k-points in r²SCAN, which the program refined. With G₁ and G₂ the perfect crystals' ballistic conductances, the specific resistance is 1/G − (1/G₁ + 1/G₂)/2, a formula that takes the arriving electrons' directions to be randomised. G is both spins' sum, as if they mixed freely in the crystals. 1 fΩ m² is 10⁻¹⁵ Ω m². In r²SCAN, PBEsol and LDA we left out the program's second self-consistent run, at 300 K and on refined k-points.", "structure_found_by": "The clean boundary is flat, ordered and at 0 K. 2,755 trials on interatomic potentials, ranked by the learned potential PET-MAD, proposed its forms, at the crystal's own composition. r²SCAN relaxed the best in a periodic bicrystal, whose boundaries are about 13 Å apart, and this is the lowest that ended soundly, or the simplest that ties with it. It was then set between two perfect crystals at r²SCAN's lattice, which were held at the offset of that bicrystal's grains, and r²SCAN relaxed the 19 Å between them again, in a slab with about 7 Å or more of each.", "tests": "On 15 ordered grain boundaries in 11 conductors, 25 Å of each crystal in the slab changed the resistance by at most 0.5%. Relaxing a region about 10 Å thicker around each of those boundaries changed its resistance by at most 2%. As a second code, SIESTA with TBtrans repeated 200 of our smaller ordered boundaries in PBEsol, on the same structures and by the same formula. Of those, 95 had a guest, and 183 were drawn at random. It gave no result on 2 more. Our DFT code's whole resistance differed from SIESTA's by a median 1.3%, and by at most 20%.", "lab_check": "We found no usable measurement of the resistance of a boundary or fault in such a compound. On elemental metals' clean boundaries this method missed its lab check, as in earlier studies, since real polycrystals resisted up to several times as much.", "doubts": ["Some of these results are doubtful; see the notes after them."], "results": {"r²SCAN": {"specific_resistance_fOhm_m2": 35.8, "conductance_per_fOhm_m2": 0.0147, "perfect_crystal's_ballistic_conductance_per_fOhm_m2": 0.031, "percent_of_channels_reflected": 52.6, "specific_resistance_by_spin_fOhm_m2": {"up": 69.4, "down": 72.5}, "program's_estimate_of_the_k_sum's_error_in_the_conductance_percent": 1.0}, "PBEsol": {"specific_resistance_fOhm_m2": 31.9, "conductance_per_fOhm_m2": 0.01778, "perfect_crystal's_ballistic_conductance_per_fOhm_m2": 0.041, "percent_of_channels_reflected": 56.6, "specific_resistance_by_spin_fOhm_m2": {"up": 64.4, "down": 64.4}, "program's_estimate_of_the_k_sum's_error_in_the_conductance_percent": 1.0}, "LDA": {"specific_resistance_fOhm_m2": 32.5, "conductance_per_fOhm_m2": 0.01781, "perfect_crystal's_ballistic_conductance_per_fOhm_m2": 0.0422, "percent_of_channels_reflected": 57.8, "specific_resistance_by_spin_fOhm_m2": {"up": 64.9, "down": 64.9}, "program's_estimate_of_the_k_sum's_error_in_the_conductance_percent": 1.0}}, "range_across_methods_as_percent_of_their_mean": 11.7, "resistivity_that_one_such_boundary_across_a_line_every_10_nm_would_add_uOhm_cm": {"r²SCAN": 358, "PBEsol": 319, "LDA": 325}, "copper_calculated_likewise": {"boundary": "Σ5 (210)[001] symmetric tilt boundary", "specific_resistance_fOhm_m2": {"r²SCAN": 0.142, "PBEsol": 0.14, "LAK": 0.146}, "this_boundary's_over_that": {"r²SCAN": 250, "PBEsol": 230}}, "the_boundary": {"about": "In r²SCAN, for the clean boundary in the periodic bicrystal. A bond joins unlike atoms within 2.78 Å. An atom is disturbed if its neighbours lie, as a root mean square, over a tenth of the shortest bond from their places in either grain.", "lattice_constants_A": [2.937, 2.937, 2.885], "energy_J_m2": 3.218, "excess_volume_A3_per_A2": 0.57, "repeat's_area_A2": 47.5, "the_boundary's_plane_is": "no mirror or glide plane", "disturbed_atoms_per_nm2": 54.7, "net_bonds_missing_per_nm2": 21.1, "shortest_distances_A": {"bicrystal": {"N–N": 2.52, "N–Ta": 2.01, "Ta–Ta": 2.84}, "bulk": {"N–N": 2.88, "N–Ta": 2.23, "Ta–Ta": 2.88}}}, "its_electrons": {"method": "r²SCAN", "percent_reflected_at_0.15_eV_below_the_Fermi_level_at_it_and_0.15_eV_above": [39, 52, 81], "least_and_most_Bader_charge_e": {"between_the_crystals": {"Ta": [1.26, 2.07], "N": [-1.77, -1.62]}, "in_the_lower_crystal": {"N": -1.66, "Ta": 1.66}}, "least_and_most_moment_muB": {"Ta": [0.0, 0.22], "N": [0.0, 0.02]}}, "structure": {"repeat_in_the_plane_A": [[6.5432, 0.0, 0.0], [-2.5436, 7.2585, 0.0]], "lower_crystal": {"fills_the_heights_below_A": 3.488, "vectors_A": [[-6.5432, 0.0, 0.0], [2.5436, -7.2585, 0.0], [2.5897, -3.1674, 0.4536]], "atoms_A": [["Ta", 0.158, 3.076, 6.285], ["N", -0.478, 2.812, 8.402]]}, "atoms_between_A": [["Ta", 5.337, 0.304, 3.564], ["N", 3.429, 5.452, 3.866], ["Ta", -1.16, 4.397, 4.017], ["N", -0.524, 2.283, 4.318], ["Ta", 1.43, 1.227, 4.472], ["N", -0.477, 6.375, 4.775], ["Ta", 1.476, 5.32, 4.928], ["N", 2.113, 3.207, 5.224], ["Ta", 4.064, 2.151, 5.379], ["N", 4.699, 0.038, 5.681], ["Ta", 4.111, 6.242, 5.833], ["N", 4.745, 4.13, 6.126], ["Ta", 0.157, 3.076, 6.282], ["N", 0.797, 0.959, 6.585], ["Ta", 0.207, 7.162, 6.748], ["N", 0.849, 5.057, 7.049], ["Ta", 2.792, 4.001, 7.195], ["N", 3.435, 1.882, 7.488], ["Ta", 5.379, 0.823, 7.648], ["N", 3.474, 5.975, 7.948], ["Ta", -1.113, 4.922, 8.095], ["N", -0.483, 2.809, 8.373], ["Ta", 1.467, 1.756, 8.546], ["N", -0.418, 6.894, 8.88], ["Ta", 1.546, 5.822, 9.068], ["N", 2.179, 3.731, 9.322], ["Ta", 4.117, 2.682, 9.454], ["N", 4.751, 0.565, 9.752], ["Ta", -2.368, 6.778, 9.922], ["N", 4.805, 4.612, 10.099], ["Ta", 0.218, 3.603, 10.343], ["N", 0.799, 1.471, 10.529], ["Ta", 2.785, 0.472, 10.847], ["N", 1.064, 5.401, 11.233], ["Ta", 3.067, 4.53, 11.392], ["N", 3.485, 2.374, 11.493], ["Ta", 5.474, 1.482, 11.742], ["N", 3.438, 6.645, 11.88], ["N", 4.645, 4.699, 12.942], ["Ta", -1.355, 6.74, 12.983], ["Ta", 1.722, 6.472, 13.055], ["Ta", 0.024, 4.139, 13.143], ["Ta", 2.615, 2.242, 13.476], ["N", 4.511, 1.249, 13.677], ["N", 2.097, 4.413, 13.724], ["N", 1.804, 0.628, 14.555], ["Ta", -0.149, 1.504, 14.63], ["Ta", 3.939, 4.652, 14.897], ["N", -0.669, 3.547, 14.992], ["N", 3.259, 6.751, 15.37], ["Ta", 3.796, 0.572, 15.532], ["N", 3.196, 2.731, 15.719], ["Ta", 1.269, 3.816, 15.881], ["N", 0.664, 5.879, 16.339], ["Ta", -1.331, 6.919, 16.357], ["N", 0.57, 1.813, 16.71], ["Ta", 5.155, 2.856, 16.839], ["N", 4.536, 4.952, 17.114], ["Ta", 2.58, 6.011, 17.289], ["N", 4.48, 0.874, 17.613], ["Ta", 2.512, 1.942, 17.736], ["N", 1.891, 4.043, 18.03], ["Ta", -0.053, 5.106, 18.195], ["N", -0.703, 7.212, 18.502], ["Ta", -0.108, 1.01, 18.649], ["N", -0.745, 3.121, 18.957], ["Ta", 3.844, 4.179, 19.101], ["N", 3.211, 6.286, 19.409], ["Ta", 3.798, 0.091, 19.561], ["N", 3.159, 2.203, 19.861], ["Ta", 1.206, 3.258, 20.01], ["N", 0.573, 5.366, 20.316], ["Ta", -1.382, 6.424, 20.464], ["N", 0.525, 1.277, 20.771], ["Ta", 5.115, 2.333, 20.918], ["N", 4.479, 4.444, 21.223], ["Ta", 2.526, 5.5, 21.371], ["N", 4.433, 0.355, 21.679], ["Ta", 2.478, 1.411, 21.826], ["N", 1.842, 3.523, 22.13]], "upper_crystal": {"fills_the_heights_above_A": 22.205, "vectors_A": [[6.5432, 0.0, 0.0], [-2.5436, 7.2585, 0.0], [-2.5897, 3.1674, 0.4536]], "atoms_A": [["Ta", 3.842, 4.182, 19.106], ["N", 4.478, 4.446, 21.222]]}}, "notes_on_the_results": {"doubts": ["In r²SCAN, PBEsol and LDA: a crystal has few channels. ", "In PBEsol and LDA: the program warned of lost moment."]}, "run_times": ["r²SCAN relaxation between two leads, in our DFT code (142 atoms): 87 s on one H100.", "transmission in our DFT code, with no result as it ran out of memory, 9 runs: 29 to 760 s each on one H100.", "r²SCAN transmission in our DFT code, in which at least one calculation stopped for want of memory, 3 runs: 2 to 88 s each on 32 vCPUs (AMD EPYC).", "PBEsol transmission in our DFT code, in which at least one calculation stopped for want of memory, 4 runs: 2 to 5,212 s each on 32 vCPUs (AMD EPYC, Intel Xeon).", "transmission in our DFT code, with no result as it passed its time limit: 7,204 s on one H100.", "LDA transmission in our DFT code, in which at least one calculation stopped for want of memory, 3 runs: 2 to 275 s each on 32 vCPUs (AMD EPYC).", "r²SCAN transmission in our DFT code (300 atoms): 1,792 s on one H100.", "PBEsol transmission in our DFT code (300 atoms): 2,178 s on one H100.", "LDA transmission in our DFT code (300 atoms): 1,920 s on one H100."]}